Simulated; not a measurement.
{"film": "hydrogenated amorphous silicon, with 10% H", "guest": "Rb", "method": "Plane-wave PAW DFT in our DFT code, at Γ, in fixed periodic cells with one added atom of the guest. Many starts were proposed by a learned potential, and r²SCAN found every structure here, with a cutoff of 330 eV, coarse grids and a held total spin. Energies are single points at those structures, with a free spin and the program's search for lower electronic states, in r²SCAN, r²SCAN+rVV10 and PBEsol at 570 eV, and in HSE06 and DD-PBE0 at 510 eV. (The cutoffs are smooth, and the program's warnings quote their upper ends, 10% higher.) Another method may prefer another site, spin or path than r²SCAN's. DD-PBE0 is PBE0 with 1/ε∞ of exact exchange, here 0.09. A full shell with a wide gap was tested for a magnetic state only in r²SCAN. There is no spin–orbit coupling, and no thermal or zero-point term. A cell's highest filled and lowest empty Kohn–Sham levels are given where they lie at the guest, shifted for its images, which can put them outside the gap.", "cells": "The film is modelled by 6 periodic cells, with no surface, which were chosen from 20 for a low energy, a wide gap and few dangling bonds. First learned NEP potentials quenched them from the melt at a median rate of about 20 K/ps and a chosen density, with springs against gas molecules, and the learned PET-MAD-S 1.6 annealed those. r²SCAN, in an earlier build of our DFT code, then aged each by keeping whichever of over 100 local disturbances lowered it, and r²SCAN+rVV10 relaxed it to zero stress. This record uses 3 of them.", "check_against_measurements": "We found no measured energy of solution or charge level to check these against. Ten ions' bonds in silica, two silicate glasses and As₂Se₃ were a mean of 3.7% from those in X-ray absorption, and mostly too long, which missed our mark of 3%. The measured ions have compensating charges nearby, which these lack, and six are in a glass of another composition.", "known_errors": "Cells scatter by a median 0.14 eV, and in 10 trials another seed's first search moved the stablest energy by a mean of 0.15 eV (each about 6% of a typical one), and at worst by 0.65 eV. In cells four times as large, 9 energies at charge +1 moved by a mean of 0.02 eV (about 1%), 16 at +2 by 0.10 eV (2%), and 10 at higher charges by 0.25 eV (5%), and at worst by 0.53 eV. About a tenth of charged sites have a potential that is centred away from the guest, and can be further off. VASP's r²SCAN, at the same structures, differed from 21 energies of solution by a mean of 0.04 eV (1.5%). A search twice as hard found a site over 0.1 eV lower for 16 of 81 charges, and ended that much higher for 3. Real films have rarer and deeper sites, and other defects, than a few small cells do, and their density may differ.", "film_alone": {"atoms_in_a_cell": {"H": 12, "Si": 108}, "density_g_per_cm3": 2.16, "r²SCAN_permittivity_at_Γ_as_a_median_of_three_cells": {"static": 11.52, "optical": 11.04}, "gap_at_Γ_eV": {"r²SCAN": 1.27, "r²SCAN+rVV10": 1.26, "PBEsol": 1.04, "HSE06": 1.65, "DD-PBE0": 1.51}}, "definitions": "An energy of solution is that of moving one atom from its own crystal (bcc Rb, relaxed in each semilocal method on a dense mesh), or from the vacuum, to the lowest site found in a cell. Any electrons go to or from the middle of that method's gap. A real contact sets another Fermi level, and each eV higher adds the charge × 1 eV, so a negative energy needn't mean that the metal dissolves. A charge is the whole cell's, and needn't be the guest's oxidation state. Its images are corrected by Kumagai and Oba's scheme. Charges from 0 to +1 were tried. A learned potential relaxed over 100 starts in a cell, in its voids and its bonds, and at each charge r²SCAN relaxed the lowest few and some others. In cell 2 r²SCAN also started from low sites found there for Tl. The guest replaces no atom, so a slow reaction with the film could end lower. A charge has values only if r²SCAN leaves no loose electron, hole or spin in the film in at least half of the cells, though the film's own bonds may take up or give a pair of electrons. A level under 0 or over the gap lies in a band. Two of the film's atoms count as bonded up to 0.33 Å over their covalent radii's sum, unless both are Si, Ge, B or P and they share two or more N, O or C neighbours. A bond is listed as broken or made only if their distance also changes by over 0.5 Å, and a metal's contacts with metals, Si or Ge aren't listed.", "stablest_charge_at_mid-gap": {"r²SCAN": "+1", "r²SCAN+rVV10": "+1", "PBEsol": "+1", "HSE06": "+1", "DD-PBE0": "+1"}, "its_mean_energy_of_solution_eV": {"from_its_crystal": {"r²SCAN": -1.34, "r²SCAN+rVV10": -1.57, "PBEsol": -1.25}, "from_the_free_atom": {"r²SCAN": -2.09, "r²SCAN+rVV10": -2.4, "PBEsol": -2.08, "HSE06": -1.88, "DD-PBE0": -1.78}}, "references'_moments_μB": {"the_free_atom": 1.0}, "methods_agree_on": {"the_sign_from_its_crystal": true, "the_sign_from_the_free_atom": true}, "by_charge": {"+1": {"mean_from_its_crystal_eV": {"r²SCAN": -1.34, "r²SCAN+rVV10": -1.57, "PBEsol": -1.25}, "mean_from_the_free_atom_eV": {"r²SCAN": -2.09, "r²SCAN+rVV10": -2.4, "PBEsol": -2.08, "HSE06": -1.88, "DD-PBE0": -1.78}, "r²SCAN_lowest_sites": {"cell 1": {"from_its_crystal_eV": -1.62, "charge_correction_in_that_eV": 0.2, "film's_bonds_changed": {"broken": {"Si–Si": 4}, "made": {"Si–Si": 4}}, "neighbours_Å": "H 2.56, H 2.61, H 2.62, H 2.64, H 2.81, H 2.96, Si 3.72", "cell's_moment_μB": 0, "atoms_within_3.6_Å_of_the_guest_xyz": "H 1.53 0.20 2.04; H -1.18 2.20 -0.75; H 0.20 -1.67 -2.01; H -1.29 1.65 1.60; H 2.68 -0.78 -0.28; H 1.18 1.61 -2.19; Si 0.45 -3.08 -1.61"}, "cell 2": {"from_its_crystal_eV": -0.67, "charge_correction_in_that_eV": 0.19, "film's_bonds_changed": "none", "neighbours_Å": "H 2.47, H 2.52, H 2.96, Si 3.23, Si 3.25, Si 3.34, Si 3.35, Si 3.36, Si 3.38, Si 3.41", "cell's_moment_μB": 0, "atoms_within_3.6_Å_of_the_guest_xyz": "H 2.10 -0.90 -0.94; H 1.77 0.21 1.78; H 1.53 -2.53 0.22; H 2.16 2.02 0.17; Si 0.88 0.63 2.90; Si -0.41 -1.31 -2.92; Si -0.94 2.61 -1.70; Si 1.88 -1.40 -2.33; Si -1.58 2.88 0.62; Si -1.00 -0.67 3.12; Si -2.87 -0.74 1.59; Si -1.67 0.69 -2.86; Si -1.18 -2.92 -1.32"}, "cell 3": {"from_its_crystal_eV": -1.74, "charge_correction_in_that_eV": 0.21, "film's_bonds_changed": "none", "neighbours_Å": "H 2.57, H 2.79, H 2.85, Si 3.55, Si 3.81", "cell's_moment_μB": 0, "atoms_within_3.6_Å_of_the_guest_xyz": "H -0.70 -2.35 0.76; H -1.30 2.44 -0.38; H -2.03 0.78 1.84; H 1.44 -2.03 1.86; H -0.42 -1.37 -2.77; H -2.24 -2.00 -1.72; H -2.99 -0.99 1.48; Si 2.66 1.60 -1.72"}}}}, "charges_with_no_value": {"0": "In r²SCAN an electron lies in the film, away from the guest, in most or all of the cells."}, "doubts": ["Some of these results are doubtful; see the notes after them."], "notes_on_the_results": {"doubts": ["At charge +1 in cell 1, the film ends 0.82 eV lower in r²SCAN once the guest is taken out again, and that gain isn't counted.", "At charge +1 in cell 3, the film ends 1.04 eV lower in r²SCAN once the guest is taken out again, and that gain isn't counted."]}, "run_times": ["the guest's starting places, by geometry alone, 3 runs: 13 to 15 s each on 4 vCPUs (AMD EPYC 9755).", "relaxations with a learned potential, and not DFT, 12 runs (121 atoms): 2 to 19 s each on one shared H100.", "relaxations at each charge, in r²SCAN at the searches' cutoff, in our DFT code, 3 runs (121 atoms): 44 to 58 s each on one H100.", "relaxations at each charge, in r²SCAN at the searches' cutoff, in our DFT code, 2 runs (121 atoms): 2 to 75 s each on 4 vCPUs (AMD EPYC 9755).", "single points in r²SCAN, then r²SCAN+rVV10, then PBEsol, with the search for lower states, in our DFT code, 6 runs (120 to 121 atoms): 88 to 205 s each on 8 vCPUs (AMD EPYC, AMD EPYC 9755).", "single points in HSE06, then DD-PBE0, with the search for lower states, in our DFT code, 3 runs (120 atoms): 24 to 35 s each on one H200.", "relaxations of the film with the guest taken out, in r²SCAN at the searches' cutoff, in our DFT code, 3 runs (120 atoms): 464 to 670 s each on 4 vCPUs (AMD EPYC 9755).", "single points in r²SCAN, with the search for lower states, in our DFT code, 2 runs (120 atoms): 88 to 110 s each on 8 vCPUs (AMD EPYC 9755).", "single points in HSE06, then DD-PBE0, with the search for lower states, in our DFT code, 3 runs (121 atoms): 32 to 38 s each on one H100.", "the free atom in r²SCAN, in our DFT code (1 atoms): 24 s on 8 vCPUs (AMD EPYC).", "the free atom in r²SCAN+rVV10, in our DFT code (1 atoms): 31 s on 8 vCPUs (AMD EPYC).", "the free atom in PBEsol, in our DFT code (1 atoms): 10 s on 8 vCPUs (AMD EPYC).", "the free atom in HSE06, in our DFT code (1 atoms): 27 s on 8 vCPUs (AMD EPYC).", "the free atom in DD-PBE0, in our DFT code (1 atoms): 41 s on 8 vCPUs (AMD EPYC 9755).", "the guest's own crystal, relaxed in r²SCAN, in our DFT code (1 atoms): 12 s on 8 vCPUs (AMD EPYC).", "the guest's own crystal, relaxed in r²SCAN+rVV10, in our DFT code (1 atoms): 15 s on 8 vCPUs (AMD EPYC).", "the guest's own crystal, relaxed in PBEsol, in our DFT code (1 atoms): 9 s on 8 vCPUs (AMD EPYC)."]}